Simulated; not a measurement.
{"formula": "TiMoN2", "space_group": "P4/mmm", "property": "barrier to an atom's migration", "of": {"atom": "N", "mechanism": "interstitial", "path": "the easiest"}, "method": {"name": "a search for hops in the learned potential PET-OMat, which gave no path to be calculated in r²SCAN", "program": "UPET 0.3.1 and ASE 3.30", "known_error": "For self-interstitials in our tests, plain r²SCAN was within 0.06 eV of the measured barrier in four pure metals, and 0.8 eV above it in platinum."}, "notes": ["Within one search, any second potential only recalculates the energies, with no atom moved, and its figures aren't given here."], "caution": "Some of these results are doubtful; see the notes after them.", "structure": {"cell": {"a": 3.03, "c": 4.3}, "sites": [["Ti", "1a", 0, 0, 0], ["Mo", "1d", 0.5, 0.5, 0.5], ["N", "1b", 0, 0, 0.5], ["N", "1c", 0.5, 0.5, 0]], "relaxed_in": "r²SCAN", "starting_structure": "an ordered model of a disordered alloy, made by putting other elements into a structure from the Materials Project or the Crystallography Open Database and relaxing it with the learned potential PET-OMat"}, "values": {"barrier_eV": null}, "ground_state": {"method": "r²SCAN", "program": "dft", "energy_above_hull_meV_per_atom": 195, "magnetic_order": "antiferromagnetic"}, "notes_on_the_results": {"notes": ["No barrier is given, since the perfect crystal is unstable in the learned potential PET-OMat: relaxed from small random shifts, its atoms end up to 0.2 Å from their sites, and its energy falls by 82 meV per atom, which is too far for the search to follow hops between those sites. That rests on structures that the potential relaxed and DFT didn't.", "The remaining notes are on the crystal's structure and ground state.", "Only some starts reach its moments, and DFT often gives such a metal moments that the real one lacks, so this one's may not be real."]}, "run_times": {"this_property": ["The learned potential PET-OMat, relaxations and nudged elastic bands for an interstitial's hops, unfinished (65 atoms): 18 s on 16 vCPUs (Intel Xeon)."]}}